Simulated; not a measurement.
{"formula": "K2SiO2S", "space_group": "P-1", "property": "effective masses", "method": {"name": "r²SCAN without spin–orbit coupling or phonons, as the bare bands' conductivity masses, averaged over each edge's carriers at 300 K", "program": "The DFT code and BoltzTraP2 26.3.1", "known_error": "We have no test on bands as narrow as its holes', whose masses depend strongly on the functional, and whose real carriers often hop as small polarons, while in our tests the electrons' masses of 12 semiconductors were 8% off HSE06's."}, "notes": ["A carrier's mass is the harmonic mean over directions.", "The distance to the next band is the least at one k-point, among the states within 0.1 eV of the edge.", "Coordinates of k are in the reciprocal axes of the conventional cell.", "The remaining notes are on the crystal's structure and ground state.", "The gap in r²SCAN is typically 20 to 30% too narrow, by our tests."], "caution": "The crystal's structure or ground state is in some doubt; see the notes after the results.", "structure": {"cell": {"a": 6.425, "b": 6.284, "c": 6.846, "alpha": 74.7, "beta": 70.15, "gamma": 71.62}, "sites": [["K", "2i", 0.1107, 0.1471, 0.1994], ["K", "2i", 0.4064, 0.5623, 0.26], ["Si", "2i", 0.3862, 0.0207, 0.6815], ["O", "2i", 0.3714, 0.9038, 0.4888], ["O", "2i", 0.434, 0.8378, 0.8794], ["S", "2i", 0.1239, 0.313, 0.7286]], "relaxed_in": "r²SCAN", "starting_structure": "a calculated one from the Open Quantum Materials Database"}, "values": {"electron_mass_mₑ": 0.44, "electron_masses_by_direction_mₑ": {"at 20° from [1−10]": 0.4, "at 8° from [110]": 0.44, "at 18° from the normal to the ab plane": 0.48}, "electron_density_of_states_mass_mₑ": 0.43, "effective_density_of_conduction_states_at_300_K_per_cm3": 7.2e+18, "conduction_bottom_at": "Γ", "distance_to_the_next_conduction_band_eV": 1.47, "hole_mass_mₑ": 5.4, "hole_masses_by_direction_mₑ": {"at 24° from c": 3.2, "at 20° from [1−10]": 4.7, "at 13° from [11−1]": 27}, "hole_density_of_states_mass_mₑ": 6.0, "effective_density_of_valence_states_at_300_K_per_cm3": 3.7e+20, "valence_top_at": "zone-boundary point k = (0.5, 0.5, 0)", "distance_to_the_next_valence_band_eV": 0.28}, "ground_state": {"method": "r²SCAN", "program": "dft", "energy_above_hull_meV_per_atom": 63, "magnetic_order": "none"}, "notes_on_the_results": {"notes": ["The remaining notes are on the crystal's structure and ground state.", "The crystal's relaxation moved far from the starting structure."]}, "run_times": {"this_property": ["r²SCAN single point with band energies, 5 runs (12 atoms, 36 k-points): from 14 s (bands at 211 k-points) to 18 s (bands at 302 k-points) on 16 vCPUs (Intel Xeon), summing to 78 s.", "BoltzTraP2, band interpolation and Boltzmann transport (12 atoms, 3 bands, 601 irreducible k-points): 8 s on 4 vCPUs (AMD EPYC).", "Together these used 21 vCPU-minutes."]}}